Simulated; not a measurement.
{"formula": "SrAgSb2", "space_group": "Pnma", "property": "electric field gradients and quadrupole couplings", "method": {"name": "r²SCAN+rVV10", "program": "dft", "known_error": "In our tests on 74 crystals, 83 quadrupole couplings of various elements lay typically 10% from the measured ones, and within 25% four times in five, though small ones can be far off."}, "notes": ["The gradients are for atoms at rest. Vzz is the tensor's principal value of largest size. A coupling is the size of eQVzz/h, for the isotope's tabulated quadrupole moment Q (Stone, IAEA, INDC(NDS)-0833, 2021). A site's number counts its element's sites in the structure's order.", "Spin–orbit coupling is left out, which can move the gradients at and beside Sb. In our tests it moved some heavy elements' by next to nothing, and Bi's in Bi₂Se₃ by over half."], "caution": "Some of these results are doubtful; see the notes after them.", "values": {"sites": {"Sr": {"Vzz_1e21_V_per_m2": 1.41, "asymmetry": 0.33, "isotope": "87Sr", "quadrupole_coupling_size_MHz": 10.4, "highest_NQR_line_MHz": 1.72}, "Ag": {"Vzz_1e21_V_per_m2": 0.92, "asymmetry": 0.03}, "Sb1": {"Vzz_1e21_V_per_m2": -34.4, "asymmetry": 0.29, "Vzz_axis": "along a", "isotope": "121Sb", "quadrupole_coupling_size_MHz": 451, "highest_NQR_line_MHz": 133}, "Sb2": {"Vzz_1e21_V_per_m2": 9.32, "asymmetry": 0.16, "Vzz_axis": "along a", "isotope": "121Sb", "quadrupole_coupling_size_MHz": 122, "highest_NQR_line_MHz": 36.5}}}, "structure": {"cell": {"a": 21.918, "b": 4.46, "c": 4.565}, "sites": [["Sr", "4c", 0.1234, 0.25, 0.2165], ["Ag", "4c", 0.2511, 0.25, 0.7173], ["Sb", "4c", 0.0023, 0.25, 0.7065], ["Sb", "4c", 0.3271, 0.25, 0.2172]], "relaxed_in": "r²SCAN+rVV10", "starting_structure": "a calculated one from the Alexandria database"}, "ground_state": {"method": "r²SCAN+rVV10", "program": "dft", "energy_above_hull_meV_per_atom": 62, "magnetic_order": "none"}, "notes_on_the_results": {"notes": ["At Sb2, a coarser mesh of k-points changes the gradient by 8%.", "By Löwdin's projections, Sb1's p orbital along the axis of Vzz holds 1.38 electrons, and the two across it 0.99 each on average; Sb2's p orbital along the axis of Vzz holds 1.24 electrons, and the two across it 1.31 each on average. These counts move charge from anions to cations, so they compare only between sites with like neighbours, and to about 0.03 electron. In our tests such counts followed large changes of a gradient, but not always those of about 10%.", "At Sr and Ag, a coarser mesh of k-points may change the gradient by up to a quarter, or by 0.04 × 10²¹ V/m² where it is small."]}, "run_times": {"this_property": ["r²SCAN+rVV10 single point with electric field gradients, 2 runs (16 atoms): 28 s (216 k-points) and 53 s (392 k-points) on 16 vCPUs (Intel Xeon).", "r²SCAN+rVV10 single point (16 atoms, 216 k-points): 50 s on 16 vCPUs (Intel Xeon).", "Together these used 35 vCPU-minutes."]}}